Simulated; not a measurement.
{"formula": "FeNi3", "space_group": "Cmmm", "property": "magnetocrystalline anisotropy and orbital moments", "method": {"name": "r²SCAN with spin–orbit coupling, in the projected form, by second variation, summed by tetrahedra", "program": "dft", "known_error": "On 20 ferromagnetic metals in our tests, given their measured structures and orders, it had the measured easy direction for 16 and the anisotropy constant within a factor of two for 10, but another order can reverse its sign. r²SCAN has no unique form for spins that can tilt. On 60 random magnets with small cells, in the DFT code but with smearing, older PAW data and coarser k-meshes, the spin–orbit part in its multicollinear form, which we trust less, differed from the projected form's by a median of 21%, and had the other sign for 6. In the projected form, second variation came within 10% of self-consistent runs for 56 of the 58 of those that had both."}, "notes": ["The anisotropy is for 0 K, and includes the dipolar energy. We haven't tested the orbital moments against measurements.", "An element's sites are numbered as they come in the structure.", "The remaining notes are on the crystal's structure and ground state.", "r²SCAN puts the magnetic metals Cr, Fe and Co too low in energy beside many of their compounds, so one that has been made can seem unstable, most of all where that element is among its competing phases.", "r²SCAN can give a metal moments that are too large, or that the real one lacks, and can choose the wrong order."], "caution": "Some of these results are doubtful; see the notes after them.", "values": {"anisotropy_constant_MJ_per_m3": 0.061, "anisotropy_energy_meV_per_magnetic_atom": 0.0041, "easy_axis": "c", "hard_axis": "a", "direction_is_clear_of_the_k_point_error": false, "spin_magnetisation_T": 1.38, "orbital_moments_μB": {"spins along c": {"Fe": 0.051, "Ni1": 0.054, "Ni2": 0.043}, "spins along b": {"Fe": 0.054, "Ni1": 0.057, "Ni2": 0.042}}}, "measured": ["Measured on Ni3Fe (Pm-3m): magnetic anisotropy constant -0.0025 MJ/m³ (K1, slowly cooled, atomically ordered).", "Measured on Ni3Fe (Pm-3m): magnetic anisotropy constant -0.0025 MJ/m³ (K1, atomically ordered).", "Measured on FeNi3 (phase not stated): saturation magnetisation 1.22 T.", "Measured on Ni3Fe (fcc): saturation magnetisation 1.265 T (300 K).", "Measured on Ni3Fe (Pm-3m): saturation magnetisation 1.265 T (300 K)."], "structure": {"cell": {"a": 4.948, "b": 7.051, "c": 2.491}, "sites": [["Fe", "2a", 0, 0, 0], ["Ni", "2b", 0.5, 0, 0], ["Ni", "4f", 0.25, 0.25, 0.5]], "relaxed_in": "r²SCAN", "starting_structure": "a calculated one from the Alexandria database"}, "ground_state": {"method": "r²SCAN", "program": "dft", "energy_above_hull_meV_per_atom": 70, "magnetic_order": "ferromagnetic"}, "notes_on_the_results": {"notes": ["Spin–orbit coupling is added to the collinear state by second variation. In r²SCAN the spin moments within atomic spheres are Fe 3.06, Ni1 0.82, Ni2 0.79 μB. The magnetic atoms are taken to be those of Fe, Ni1 and Ni2.", "The easiest direction comes out as c. Spins along b cost 0.0041 meV per magnetic atom more, and along a, the hardest, 0.0045. The barrier between the first two is K = 0.061 MJ/m³, to within about 0.040 from the k-points and how they are summed. K is too near its error, so which direction is easier isn't settled.", "In meV per magnetic atom, the energy along b less that along c is made of −0.0095 from spin–orbit coupling in second variation with smearing, +0.0030 from removing the smearing and +0.0106 from the dipolar fields between the atoms (without a sample's shape). Half the change in each element's spin–orbit energy is Fe −0.0120, Ni +0.0023. That splits what two elements cause together equally between them, and would add up to the first part if second order were exact.", "Orbital moments are means over a site's atoms, projected on orthogonalised (Löwdin) atomic orbitals, in second variation, and positive where parallel to the atom's spin.", "The anisotropy field 2|K|/M would be 0.110 T and the hardness 0.20, but no field, magnetic hardness or energy product is given as a value, since K's sign isn't settled.", "The dipolar part is summed over the spin density of the run without spin–orbit coupling. It leaves out each atom's field on itself, taking an atom to be all the points that lie nearest to it. With touching spheres as the atoms, it would be +0.0104 meV per magnetic atom, in place of +0.0106.", "In its projected form, r²SCAN sees the spin density only along the direction that is being tested, so a tilt of the spins away from that direction has no exchange field.", "The finest k-mesh has 8,192 points. The directions' energies are summed on it by tetrahedra, which have no smearing but converge more slowly with the k-mesh. The density, the spin and orbital moments and the elements' shares have a Gaussian smearing of 0.1 eV. The PAW data and the cutoff, of 561 eV, are the defaults of the DFT code.", "The remaining notes are on the crystal's structure and ground state.", "The crystal lies 70 meV per atom above another structure of this formula, a measured one (COD 9013941) in space group Pm-3m."]}, "run_times": {"this_property": ["r²SCAN single point (4 atoms, 1,024 k-points, spin-polarised): 16 s on 4 vCPUs (Intel Xeon).", "NumPy and SciPy, dipolar sum over the spin density: 1 s on 4 vCPUs (Intel Xeon).", "r²SCAN single point with force-theorem magnetic anisotropy, continued from the converged state (4 atoms, 1,024 k-points, 8,192-point k-mesh for the non-self-consistent bands, spin-polarised): 2.1 min on 4 vCPUs (Intel Xeon).", "Together these used 9.7 vCPU-minutes."]}}